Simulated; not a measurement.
{"formula": "La3CdAlS7", "space_group": "P6_3", "property": "infrared spectrum", "method": {"name": "r²SCAN, from the harmonic vibrations at Γ and the Born charges", "program": "dft", "known_error": "In our tests of r²SCAN on 200 measured infrared and Raman lines of 41 crystals, half of the frequencies were within 1.6% and nine in ten within 7%, soft ones worst, but no intensity was compared with a measurement."}, "notes": ["By symmetry, the optical modes are 12E2, seen in Raman spectra alone; 11A + 11E1, seen in both Raman and infrared spectra; and 12B, seen in neither.", "Only a few kinds of bond are examined in naming a mode's motion, so it may also stretch others.", "The lines are at their harmonic, transverse frequencies. Stability away from Γ wasn't calculated. Intensities are areas, averaged over directions and for a mole of the formula as it's written. A relative one has the largest as 100, and is null where symmetry forbids the line. Brackets give the direction of the field that is absorbed. Only the main shares of the kinetic energy are given.", "The remaining notes are on the crystal's structure and ground state.", "The gap in r²SCAN is typically 20 to 30% too narrow, by our tests."], "caution": "Some of these results are doubtful; see the notes after them.", "structure": {"cell": {"a": 10.26, "c": 6.2}, "sites": [["La", "6c", 0.1405, 0.3775, 0], ["Cd", "2a", 0, 0, 0.2839], ["Al", "2b", "1/3", "2/3", 0.4206], ["S", "2b", "1/3", "2/3", 0.7811], ["S", "6c", 0.095, 0.2481, 0.5484], ["S", "6c", 0.1037, 0.5825, 0.273]], "relaxed_in": "r²SCAN", "starting_structure": "a calculated one from the Materials Project"}, "values": {"infrared_active_lines": 22, "strongest_line_cm-1": 203, "its_intensity_km_per_mol": 1155, "total_intensity_km_per_mol": 6305, "highest_polar_longitudinal_frequency_cm-1": 480, "lines": [{"frequency_cm-1": 51, "symmetry": "A (∥ c)", "relative_intensity": 1, "raman_active": true, "kinetic_energy": "La 78%, S 16%"}, {"frequency_cm-1": 66, "symmetry": "A (∥ c)", "relative_intensity": 0, "raman_active": true, "kinetic_energy": "Cd 65%, La 24%"}, {"frequency_cm-1": 73, "symmetry": "E2", "relative_intensity": null, "raman_active": true, "kinetic_energy": "La 71%, Cd 22%"}, {"frequency_cm-1": 75, "symmetry": "E1 (⊥ c)", "relative_intensity": 0, "raman_active": true, "kinetic_energy": "La 86%"}, {"frequency_cm-1": 76, "symmetry": "E2", "relative_intensity": null, "raman_active": true, "kinetic_energy": "La 52%, Cd 34%"}, {"frequency_cm-1": 79, "symmetry": "B", "relative_intensity": null, "raman_active": false, "kinetic_energy": "La 92%"}, {"frequency_cm-1": 81, "symmetry": "E1 (⊥ c)", "relative_intensity": 0, "raman_active": true, "kinetic_energy": "La 51%, Cd 39%"}, {"frequency_cm-1": 84, "symmetry": "B", "relative_intensity": null, "raman_active": false, "kinetic_energy": "La 77%"}, {"frequency_cm-1": 91, "symmetry": "E2", "relative_intensity": null, "raman_active": true, "kinetic_energy": "La 56%, Cd 35%"}, {"frequency_cm-1": 106, "symmetry": "E2", "relative_intensity": null, "raman_active": true, "kinetic_energy": "La 80%"}, {"frequency_cm-1": 113, "symmetry": "E1 (⊥ c)", "relative_intensity": 2, "raman_active": true, "kinetic_energy": "La 45%, S 32%, Cd 17%"}, {"frequency_cm-1": 124, "symmetry": "B", "relative_intensity": null, "raman_active": false, "kinetic_energy": "Cd 58%, La 30%"}, {"frequency_cm-1": 128, "symmetry": "A (∥ c)", "relative_intensity": 83, "raman_active": true, "kinetic_energy": "S 72%", "motion": "stretches Cd–S"}, {"frequency_cm-1": 137, "symmetry": "E1 (⊥ c)", "relative_intensity": 38, "raman_active": true, "kinetic_energy": "S 62%, La 26%"}, {"frequency_cm-1": 140, "symmetry": "B", "relative_intensity": null, "raman_active": false, "kinetic_energy": "La 69%, Cd 21%"}, {"frequency_cm-1": 145, "symmetry": "E2", "relative_intensity": null, "raman_active": true, "kinetic_energy": "S 56%, Al 27%, La 17%", "motion": "shifts AlS₄ groups"}, {"frequency_cm-1": 150, "symmetry": "E1 (⊥ c)", "relative_intensity": 56, "raman_active": true, "kinetic_energy": "S 71%, La 21%"}, {"frequency_cm-1": 153, "symmetry": "A (∥ c)", "relative_intensity": 16, "raman_active": true, "kinetic_energy": "S 65%, La 27%", "motion": "shifts AlS₄ groups"}, {"frequency_cm-1": 165, "symmetry": "A (∥ c)", "relative_intensity": 17, "raman_active": true, "kinetic_energy": "La 85%"}, {"frequency_cm-1": 173, "symmetry": "B", "relative_intensity": null, "raman_active": false, "kinetic_energy": "S 88%"}, {"frequency_cm-1": 177, "symmetry": "E2", "relative_intensity": null, "raman_active": true, "kinetic_energy": "S 93%"}, {"frequency_cm-1": 188, "symmetry": "E2", "relative_intensity": null, "raman_active": true, "kinetic_energy": "S 92%"}, {"frequency_cm-1": 190, "symmetry": "A (∥ c)", "relative_intensity": 3, "raman_active": true, "kinetic_energy": "S 88%"}, {"frequency_cm-1": 191, "symmetry": "E1 (⊥ c)", "relative_intensity": 45, "raman_active": true, "kinetic_energy": "S 89%"}, {"frequency_cm-1": 193, "symmetry": "B", "relative_intensity": null, "raman_active": false, "kinetic_energy": "S 67%, La 16%, Al 15%"}, {"frequency_cm-1": 202, "symmetry": "A (∥ c)", "relative_intensity": 0, "raman_active": true, "kinetic_energy": "S 90%", "motion": "turns AlS₄ groups"}, {"frequency_cm-1": 203, "symmetry": "E1 (⊥ c)", "relative_intensity": 100, "raman_active": true, "kinetic_energy": "S 84%"}, {"frequency_cm-1": 211, "symmetry": "E2", "relative_intensity": null, "raman_active": true, "kinetic_energy": "S 92%"}, {"frequency_cm-1": 214, "symmetry": "E1 (⊥ c)", "relative_intensity": 19, "raman_active": true, "kinetic_energy": "S 94%"}, {"frequency_cm-1": 216, "symmetry": "E2", "relative_intensity": null, "raman_active": true, "kinetic_energy": "S 96%"}, {"frequency_cm-1": 217, "symmetry": "B", "relative_intensity": null, "raman_active": false, "kinetic_energy": "S 97%"}, {"frequency_cm-1": 241, "symmetry": "E1 (⊥ c)", "relative_intensity": 21, "raman_active": true, "kinetic_energy": "S 93%", "motion": "stretches Cd–S"}, {"frequency_cm-1": 241, "symmetry": "E2", "relative_intensity": null, "raman_active": true, "kinetic_energy": "S 96%"}, {"frequency_cm-1": 248, "symmetry": "B", "relative_intensity": null, "raman_active": false, "kinetic_energy": "S 84%", "motion": "stretches Cd–S"}, {"frequency_cm-1": 251, "symmetry": "B", "relative_intensity": null, "raman_active": false, "kinetic_energy": "S 96%"}, {"frequency_cm-1": 257, "symmetry": "A (∥ c)", "relative_intensity": 7, "raman_active": true, "kinetic_energy": "S 90%", "motion": "bends AlS₄ groups"}, {"frequency_cm-1": 267, "symmetry": "E2", "relative_intensity": null, "raman_active": true, "kinetic_energy": "S 96%"}, {"frequency_cm-1": 272, "symmetry": "A (∥ c)", "relative_intensity": 12, "raman_active": true, "kinetic_energy": "S 91%", "motion": "stretches Cd–S"}, {"frequency_cm-1": 281, "symmetry": "B", "relative_intensity": null, "raman_active": false, "kinetic_energy": "S 88%", "motion": "bends AlS₄ groups"}, {"frequency_cm-1": 291, "symmetry": "E1 (⊥ c)", "relative_intensity": 4, "raman_active": true, "kinetic_energy": "S 92%"}, {"frequency_cm-1": 346, "symmetry": "A (∥ c)", "relative_intensity": 2, "raman_active": true, "kinetic_energy": "S 99%", "motion": "stretches Al–S symmetrically"}, {"frequency_cm-1": 348, "symmetry": "B", "relative_intensity": null, "raman_active": false, "kinetic_energy": "S 99%", "motion": "stretches Al–S symmetrically"}, {"frequency_cm-1": 417, "symmetry": "E1 (⊥ c)", "relative_intensity": 73, "raman_active": true, "kinetic_energy": "Al 59%, S 41%", "motion": "stretches Al–S antisymmetrically"}, {"frequency_cm-1": 432, "symmetry": "E2", "relative_intensity": null, "raman_active": true, "kinetic_energy": "Al 59%, S 41%", "motion": "stretches Al–S antisymmetrically"}, {"frequency_cm-1": 459, "symmetry": "A (∥ c)", "relative_intensity": 46, "raman_active": true, "kinetic_energy": "Al 62%, S 38%", "motion": "stretches Al–S antisymmetrically"}, {"frequency_cm-1": 464, "symmetry": "B", "relative_intensity": null, "raman_active": false, "kinetic_energy": "Al 63%, S 36%", "motion": "stretches Al–S antisymmetrically"}]}, "ground_state": {"method": "r²SCAN", "program": "dft", "energy_above_hull_meV_per_atom": 10, "magnetic_order": "none"}, "notes_on_the_results": {"notes": ["The second strongest line, at 128 cm⁻¹, is 83% as strong as the strongest, so a small error could make them change places.", "The Born charges, as means over directions and each element's atoms, are 4.24 for La, 2.40 for Cd, 2.62 for Al and −2.54 for S. A line's dipole needn't follow from the mean Born charges, since their principal values run from 3.49 to 5.13 for La and from −3.05 to −1.91 for S."]}, "run_times": {"this_property": ["r²SCAN DFPT Γ-point phonons, permittivity and Born charges with their ground state (24 atoms, 45 k-points, further k-points of its own for the field's response): 2.6 min on 16 vCPUs (Intel Xeon)."]}}